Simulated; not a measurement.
{"formula": "NaTiVTe4", "space_group": "P1", "property": "Bader charges", "method": {"name": "r²SCAN+rVV10, with Bader's analysis of the density", "program": "our DFT code", "known_error": "In our tests on over 100 crystals, our DFT code's and VASP's mean charges of an element differed by 0.01 e in the median, and by about 0.3 e at most, in perchlorates, where our DFT code's match a calculation with all the electrons."}, "notes": ["Sites are numbered by element in the order of the structure's list, and are given only where an element's atoms differ by 0.05 e or more.", "A Bader charge is not an oxidation state: in a salt it's usually smaller, and in an alloy it also counts how the atoms share the space.", "Our own script averages the atoms' charges, and gives any maximum of the density on a bond between two like atoms of a non-metal or metalloid to those atoms.", "Electrons between the atoms, as in an electride, count as an atom's unless the density has a maximum there.", "The values leave out spin–orbit coupling.", "The remaining notes are on the crystal's structure and ground state.", "r²SCAN+rVV10 can give a metal moments that are too large, or that the real one lacks, and can choose the wrong order."], "caution": "The crystal's structure or ground state is in some doubt; see the notes after the results.", "structure": {"cell": {"a": 6.612, "b": 7.681, "c": 8.169, "alpha": 76.36, "beta": 82.4, "gamma": 90}, "sites": [["Na", "1a", 0, 0, 0], ["Na", "1a", 0.0119, 0.4859, 0.0017], ["Ti", "1a", 0.4058, 0.6193, 0.4983], ["Ti", "1a", 0.4152, 0.1185, 0.4971], ["V", "1a", 0.8671, 0.391, 0.4966], ["V", "1a", 0.8671, 0.8476, 0.4969], ["Te", "1a", 0.0769, 0.1657, 0.3105], ["Te", "1a", 0.0929, 0.6722, 0.2871], ["Te", "1a", 0.1843, 0.8185, 0.6975], ["Te", "1a", 0.185, 0.3193, 0.696], ["Te", "1a", 0.584, 0.4255, 0.2749], ["Te", "1a", 0.5837, 0.9242, 0.2745], ["Te", "1a", 0.678, 0.5613, 0.7274], ["Te", "1a", 0.6943, 0.0657, 0.7101]], "relaxed_in": "r²SCAN+rVV10", "starting_structure": "a calculated one, made by putting other elements into a structure from the Materials Project or the Crystallography Open Database and relaxing it with the learned potential PET-OMat"}, "values": {"mean_charges_e": {"Na": 0.85, "Ti": 1.5, "V": 1.14, "Te": -0.87}, "charges_of_unlike_sites_e": {"Te1": -0.91, "Te2": -0.91, "Te3": -0.9, "Te4": -0.92, "Te5": -0.84, "Te6": -0.85, "Te7": -0.84, "Te8": -0.82}, "mean_basin_volumes_Å3": {"Na": 10.7, "Ti": 11.0, "V": 12.0, "Te": 41.1}}, "ground_state": {"method": "r²SCAN+rVV10", "program": "our DFT code", "energy_above_hull_meV_per_atom": 25, "magnetic_order": "ferromagnetic", "kind_of_order_is_decided_in_this_method": false}, "notes_on_the_results": {"notes": ["The remaining notes are on the crystal's structure and ground state.", "The crystal's relaxation began in space group Cm with 7 atoms in the primitive cell, and didn't keep that symmetry.", "Started from a learned potential's guess instead, DFT relaxes the crystal into another form, with space group Cm and 27.87 Å³ per atom, which is 13 meV per atom lower, and which the energy above the hull doesn't count.", "The magnetic order is undecided, since an order that lay near or below parallel spins in rougher runs has no final run on this structure."]}, "run_times": {"this_property": ["Our DFT code, r²SCAN+rVV10 single point with Bader charges (28 atoms, 160 k-points, spin-polarised): 16 min on 16 vCPUs (AMD EPYC)."]}}